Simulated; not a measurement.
{"material": "amorphous Si₀.₉Al₀.₁O₁.₉₅ on InGaAs₂", "family": "amorphous insulators on silicon, germanium and other cubic channels", "design": {"channel": "InGaAs2", "host": "Si", "guest": "Al", "share": 0.1, "nitrogen": 0}, "what": "one periodic stack of amorphous Si₀.₉Al₀.₁O₁.₉₅ and InGaAs₂(001), with two interfaces", "formula": "Al6Ga24In24As40O119Si49", "method": "A stack is periodic, with two abrupt interfaces on InGaAs₂(001), and has no native oxide, interlayer, hydrogen or fixed charge. Both of the channel's faces end in Ga and In. The insulator has just enough extra anions to take the electrons of the faces' cut bonds. The channel is an unstrained, ordered cell of eight atoms, and not a random alloy. The insulator was melted and quenched between the faces by the learned potential PET-MAD, with every mass set to 25 u, under restraints that keep the channel whole, its back bonds free of anions, the anions apart and the film unpolarised. Then r²SCAN relaxed it for up to about eight steps at one k-point, with the channel's inner planes held, and lined up the two sides by the potentials at their atoms. The insulator's edges are medians over 6 cells of the glass alone, which PET-MAD quenched and r²SCAN relaxed. They are from PBE0 with 1/ε∞ of exact exchange, in one snapshot of PET-MAD's zero-point and 300 K vibrations. The channel's edges are HSE06's at r²SCAN's lattice, with the valence edge raised as spin–orbit coupling raises r²SCAN's. The code is our DFT code, but for the channel's lattice and spin–orbit shift and the glass's ε∞, which are VASP's.", "check_against_measurements": {"summary": "This method failed its check, against internal photoemission from one group on 12 channels and photoemission from seven groups on silicon. Between channels, a change in the insulator's conduction edge over the channel's valence edge was 0.68 eV off (root mean square), where 0.5 was allowed and predicting no change gives 0.70. A change of insulator was 0.69 eV off for electrons, against 0.64, and 0.87 for holes, against 0.92. Without silica, both were about twice as far off as predicting no change. Against internal photoemission, the conduction edges of insulators other than silica lay 0.5 eV too low on silicon, on average, and 0.5 eV too high on germanium. Barriers for holes were 0.7 eV too high on average, and Al₂O₃'s and HfO₂'s on silicon 0.9 to 2.3 eV too high. Nine of the alloy channels weren't compared, SiGe among them. The channel's gap, which the barrier for electrons subtracts, is unchecked, as are the density, the permittivity and the bonds.", "properties": {}}, "caveats": ["The potential feels no long-range field, and it sets where the ions near the interface end up, and so the interface's dipole. Melting eight pairs again in r²SCAN moved their mean barriers by up to 0.7 eV, and the standard errors leave that out.", "A stack has a gap if r²SCAN gives it over 0.3 eV at its one k-point. The others are averaged in, and the mean is unsound if they are the majority.", "By our own rule, a cell is partly crystallised if its cations' strongest Bragg peak is over half a perfect crystal's. Glassy ones have 0.15 to 0.4 of it, and some lie between.", "The hybrid's gaps of these glasses can miss those of real films by about 2 eV either way. Silica's is 9.9 eV against a measured 8.9 (Afanas'ev and Stesmans, 2000)."], "this_stack": {"electron_barrier_ev": 5.226, "hole_barrier_ev": 3.575, "r2scan_gap_at_one_k_point_ev": 1.24}, "mean_of_all_stacks": {"electron_barrier_ev": 4.915, "hole_barrier_ev": 3.881, "percent_with_a_gap": 90.0}, "partly_crystallised": false, "strongest_bragg_peak_of_the_cations": 0.185, "mean_atom_of_the_channel_faces": {"bonds_to_insulator_anions": 2.0, "bonds_to_insulator_cations": 0.25, "bonds_along_the_face": 0.0, "share_with_under_four_bonds": 0.062}, "largest_force_left_ev_angstrom": 0.436, "quench_ps": 13.8, "structure_from_learned_potential": {"lattice_angstrom": [[11.782, 0.0, 0.0], [0.0, 11.782, 0.0], [0.0, 0.0, 33.412]], "sites_fractional": [["Ga", 0.0051, 0.9956, 0.4261], ["In", 0.3583, 0.2967, 0.4548], ["Ga", 0.0291, 0.5024, 0.4282], ["In", 0.2347, 0.7214, 0.4438], ["Ga", 0.5563, 0.03, 0.4373], ["In", 0.7873, 0.2896, 0.425], ["Ga", 0.4777, 0.4889, 0.4343], ["In", 0.7807, 0.7583, 0.4348], ["As", 0.1405, 0.3542, 0.3969], ["As", 0.4109, 0.1395, 0.3995], ["As", 0.1389, 0.8737, 0.3937], ["As", 0.3796, 0.6266, 0.3927], ["As", 0.6206, 0.388, 0.3917], ["As", 0.8991, 0.1345, 0.389], ["As", 0.626, 0.8706, 0.3969], ["As", 0.9011, 0.6287, 0.3906], ["Ga", 0.0184, 0.2631, 0.3495], ["In", 0.268, 0.0152, 0.3542], ["Ga", 0.0111, 0.7597, 0.3502], ["In", 0.2473, 0.4968, 0.3522], ["Ga", 0.5068, 0.255, 0.3507], ["In", 0.7511, 0.0005, 0.3516], ["Ga", 0.5001, 0.7501, 0.353], ["In", 0.7586, 0.512, 0.3497], ["As", 0.1151, 0.125, 0.3085], ["As", 0.385, 0.375, 0.3085], ["As", 0.1151, 0.625, 0.3085], ["As", 0.385, 0.875, 0.3085], ["As", 0.6151, 0.125, 0.3085], ["As", 0.885, 0.375, 0.3085], ["As", 0.6151, 0.625, 0.3085], ["As", 0.885, 0.875, 0.3085], ["Ga", 0.0, 0.0, 0.2645], ["In", 0.25, 0.25, 0.2645], ["Ga", 0.0, 0.5, 0.2645], ["In", 0.25, 0.75, 0.2645], ["Ga", 0.5, 0.0, 0.2645], ["In", 0.75, 0.25, 0.2645], ["Ga", 0.5, 0.5, 0.2645], ["In", 0.75, 0.75, 0.2645], ["As", 0.1151, 0.375, 0.2204], ["As", 0.385, 0.125, 0.2204], ["As", 0.1151, 0.875, 0.2204], ["As", 0.385, 0.625, 0.2204], ["As", 0.6151, 0.375, 0.2204], ["As", 0.885, 0.125, 0.2204], ["As", 0.6151, 0.875, 0.2204], ["As", 0.885, 0.625, 0.2204], ["Ga", 0.0, 0.25, 0.1763], ["In", 0.25, 0.0, 0.1763], ["Ga", 0.0, 0.75, 0.1763], ["In", 0.25, 0.5, 0.1763], ["Ga", 0.5, 0.25, 0.1763], ["In", 0.75, 0.0, 0.1763], ["Ga", 0.5, 0.75, 0.1763], ["In", 0.75, 0.5, 0.1763], ["As", 0.1151, 0.125, 0.1322], ["As", 0.385, 0.375, 0.1322], ["As", 0.1151, 0.625, 0.1322], ["As", 0.385, 0.875, 0.1322], ["As", 0.6151, 0.125, 0.1322], ["As", 0.885, 0.375, 0.1322], ["As", 0.6151, 0.625, 0.1322], ["As", 0.885, 0.875, 0.1322], ["Ga", 0.989, 0.0131, 0.0875], ["In", 0.2452, 0.2529, 0.0837], ["Ga", 0.9958, 0.5007, 0.0872], ["In", 0.2436, 0.755, 0.0901], ["Ga", 0.493, 0.0097, 0.0896], ["In", 0.743, 0.2603, 0.0867], ["Ga", 0.487, 0.5096, 0.0887], ["In", 0.7403, 0.7608, 0.0886], ["As", 0.1082, 0.3854, 0.0382], ["As", 0.3843, 0.1217, 0.0421], ["As", 0.1088, 0.8826, 0.0473], ["As", 0.3643, 0.6321, 0.0425], ["As", 0.6, 0.3917, 0.0446], ["As", 0.8764, 0.1414, 0.04], ["As", 0.6024, 0.8897, 0.0442], ["As", 0.8562, 0.6167, 0.0467], ["Ga", 0.9554, 0.3043, 0.9937], ["In", 0.2456, 0.9886, 0.9982], ["Ga", 0.0008, 0.7304, 0.0172], ["In", 0.2372, 0.5152, 0.9896], ["Ga", 0.5084, 0.2502, 0.0002], ["In", 0.7174, 0.0339, 0.9999], ["Ga", 0.4636, 0.7818, 0.0033], ["In", 0.6688, 0.5581, 0.9992], ["O", 0.3587, 0.4217, 0.6526], ["O", 0.2105, 0.8014, 0.7309], ["O", 0.927, 0.5535, 0.9291], ["O", 0.0188, 0.4042, 0.7617], ["O", 0.0998, 0.1845, 0.6216], ["O", 0.5784, 0.8383, 0.6004], ["O", 0.5279, 0.2044, 0.9017], ["O", 0.0867, 0.6251, 0.983], ["Si", 0.2809, 0.3905, 0.6156], ["O", 0.793, 0.7118, 0.4915], ["O", 0.8867, 0.0711, 0.6694], ["Si", 0.9065, 0.3565, 0.5009], ["Al", 0.1258, 0.3521, 0.731], ["O", 0.1071, 0.324, 0.8299], ["O", 0.8497, 0.8743, 0.6964], ["O", 0.4305, 0.323, 0.9615], ["O", 0.8887, 0.4272, 0.5407], ["Si", 0.2121, 0.1552, 0.5967], ["O", 0.1794, 0.1316, 0.9765], ["Si", 0.9619, 0.0332, 0.7918], ["O", 0.6919, 0.9217, 0.8626], ["O", 0.3735, 0.8232, 0.6219], ["Si", 0.3414, 0.4597, 0.6998], ["Si", 0.513, 0.6655, 0.708], ["O", 0.1843, 0.411, 0.518], ["O", 0.0861, 0.6871, 0.9059], ["O", 0.4728, 0.7637, 0.7383], ["Si", 0.8563, 0.4096, 0.589], ["O", 0.0554, 0.9588, 0.707], ["O", 0.422, 0.4048, 0.8878], ["Si", 0.158, 0.2137, 0.8057], ["O", 0.7251, 0.7019, 0.836], ["Si", 0.7398, 0.3342, 0.7143], ["O", 0.1703, 0.8546, 0.6545], ["Si", 0.2345, 0.6065, 0.8184], ["O", 0.3133, 0.6419, 0.7798], ["Si", 0.9217, 0.9888, 0.7068], ["Si", 0.8015, 0.137, 0.848], ["O", 0.685, 0.1078, 0.4584], ["O", 0.5408, 0.7307, 0.6664], ["O", 0.4992, 0.8431, 0.9089], ["O", 0.065, 0.7926, 0.5046], ["Si", 0.8281, 0.7135, 0.8033], ["Si", 0.2613, 0.5164, 0.5365], ["O", 0.8086, 0.6579, 0.6895], ["O", 0.3286, 0.0064, 0.8988], ["O", 0.5367, 0.445, 0.541], ["O", 0.7407, 0.3358, 0.5855], ["O", 0.256, 0.0303, 0.5983], ["O", 0.0166, 0.2602, 0.9468], ["Si", 0.6784, 0.2131, 0.584], ["O", 0.5307, 0.9758, 0.7449], ["O", 0.892, 0.0427, 0.7498], ["O", 0.1866, 0.6287, 0.5361], ["Si", 0.6841, 0.8347, 0.8261], ["O", 0.0235, 0.7379, 0.6979], ["Si", 0.0389, 0.4274, 0.8081], ["O", 0.944, 0.3352, 0.6141], ["O", 0.4304, 0.8666, 0.5406], ["O", 0.9199, 0.4627, 0.8299], ["O", 0.7606, 0.1398, 0.893], ["O", 0.0301, 0.9114, 0.7908], ["O", 0.7053, 0.3753, 0.822], ["O", 0.5455, 0.2421, 0.5748], ["O", 0.6282, 0.1727, 0.975], ["Si", 0.2707, 0.7728, 0.7719], ["O", 0.5827, 0.2666, 0.4976], ["O", 0.2115, 0.4627, 0.7116], ["O", 0.2858, 0.7929, 0.8988], ["O", 0.122, 0.886, 0.9413], ["O", 0.7828, 0.8422, 0.7903], ["O", 0.6496, 0.8528, 0.5271], ["O", 0.7113, 0.1346, 0.621], ["Si", 0.4836, 0.8684, 0.7691], ["O", 0.8726, 0.894, 0.5282], ["O", 0.1666, 0.1719, 0.5466], ["O", 0.6051, 0.3387, 0.704], ["O", 0.2932, 0.5401, 0.9341], ["O", 0.1291, 0.5916, 0.4525], ["Si", 0.9727, 0.8903, 0.4958], ["O", 0.1199, 0.1043, 0.9014], ["Si", 0.8186, 0.4674, 0.9351], ["Al", 0.9728, 0.91, 0.9431], ["O", 0.56, 0.5608, 0.4732], ["Si", 0.8977, 0.7553, 0.6799], ["Si", 0.3752, 0.886, 0.9174], ["O", 0.7925, 0.4585, 0.715], ["O", 0.0916, 0.8688, 0.8651], ["O", 0.1645, 0.8269, 0.5729], ["O", 0.3106, 0.4763, 0.5788], ["Si", 0.5449, 0.0397, 0.7025], ["O", 0.7572, 0.2689, 0.7559], ["O", 0.9436, 0.767, 0.9639], ["Si", 0.6907, 0.1832, 0.4992], ["O", 0.2655, 0.9684, 0.5008], ["O", 0.2002, 0.2054, 0.4765], ["O", 0.3666, 0.5483, 0.5072], ["Si", 0.0532, 0.8157, 0.8234], ["O", 0.9144, 0.8832, 0.4504], ["Si", 0.8826, 0.6675, 0.5949], ["O", 0.8774, 0.2504, 0.8402], ["Si", 0.38, 0.534, 0.8967], ["O", 0.1459, 0.4026, 0.6227], ["O", 0.8484, 0.5374, 0.6056], ["O", 0.6795, 0.9869, 0.9389], ["Si", 0.1185, 0.8389, 0.6972], ["O", 0.3523, 0.8765, 0.7845], ["Si", 0.7391, 0.892, 0.908], ["O", 0.7035, 0.538, 0.9412], ["Si", 0.0723, 0.1355, 0.9465], ["Si", 0.6711, 0.2654, 0.7944], ["Al", 0.6414, 0.1341, 0.9228], ["O", 0.5074, 0.9573, 0.6658], ["O", 0.8217, 0.6245, 0.7671], ["O", 0.1753, 0.7495, 0.8102], ["O", 0.3019, 0.2589, 0.6007], ["Al", 0.2442, 0.8853, 0.6122], ["O", 0.3061, 0.2267, 0.9048], ["O", 0.0151, 0.2758, 0.5061], ["O", 0.7786, 0.7198, 0.5694], ["O", 0.544, 0.2652, 0.7754], ["O", 0.8794, 0.0352, 0.8301], ["O", 0.6237, 0.6036, 0.7262], ["O", 0.122, 0.5387, 0.8113], ["O", 0.8391, 0.3932, 0.9755], ["Al", 0.5704, 0.7116, 0.9223], ["O", 0.4108, 0.578, 0.702], ["O", 0.8739, 0.9057, 0.906], ["O", 0.9073, 0.7507, 0.6315], ["O", 0.9554, 0.721, 0.8215], ["O", 0.2039, 0.2585, 0.7631], ["O", 0.5328, 0.67, 0.5446], ["Si", 0.5025, 0.3123, 0.5356], ["Si", 0.2494, 0.1175, 0.8848], ["Si", 0.0078, 0.6523, 0.9436], ["O", 0.6763, 0.0747, 0.6948], ["Si", 0.4259, 0.2888, 0.9141], ["O", 0.7067, 0.7648, 0.9186], ["O", 0.7936, 0.2662, 0.6769], ["Si", 0.5453, 0.8056, 0.5553], ["O", 0.56, 0.8421, 0.807], ["O", 0.0411, 0.0136, 0.4857], ["Si", 0.1519, 0.8083, 0.9035], ["O", 0.4746, 0.1578, 0.7067], ["O", 0.7169, 0.1398, 0.5435], ["O", 0.4769, 0.9991, 0.4808], ["O", 0.8015, 0.268, 0.4886], ["O", 0.6913, 0.148, 0.8179], ["O", 0.3992, 0.3625, 0.7266], ["O", 0.0544, 0.1298, 0.7939], ["Si", 0.1502, 0.2811, 0.5144], ["Si", 0.773, 0.7935, 0.5293], ["O", 0.241, 0.1402, 0.8362], ["O", 0.371, 0.8006, 0.4671], ["O", 0.0564, 0.3013, 0.6873], ["O", 0.4886, 0.6136, 0.8977], ["O", 0.3784, 0.2896, 0.5178], ["Al", 0.1732, 0.073, 0.5037], ["Si", 0.3864, 0.9071, 0.4971], ["Si", 0.1036, 0.7317, 0.5483], ["Si", 0.7669, 0.1359, 0.6659], ["Si", 0.7596, 0.586, 0.7263], ["Si", 0.4961, 0.8387, 0.6403], ["O", 0.974, 0.0458, 0.9612], ["O", 0.9921, 0.6699, 0.5657], ["O", 0.3664, 0.8809, 0.9685], ["O", 0.5549, 0.6857, 0.9752], ["Si", 0.8255, 0.3758, 0.8474], ["O", 0.3047, 0.5742, 0.8565], ["Si", 0.5034, 0.5612, 0.5177], ["O", 0.8042, 0.3986, 0.8939], ["Si", 0.0578, 0.3066, 0.6405], ["Si", 0.5033, 0.2782, 0.7292], ["O", 0.9107, 0.4216, 0.4575]]}, "structure_after_r2scan": {"lattice_angstrom": [[11.782, 0.0, 0.0], [0.0, 11.782, 0.0], [0.0, 0.0, 33.412]], "sites_fractional": [["Ga", 0.9878, 0.9852, 0.4315], ["In", 0.3502, 0.188, 0.466], ["Ga", 0.0277, 0.4933, 0.4323], ["In", 0.2232, 0.7132, 0.4483], ["Ga", 0.5532, 0.0073, 0.4429], ["In", 0.7917, 0.2947, 0.4272], ["Ga", 0.504, 0.5272, 0.4303], ["In", 0.7738, 0.7419, 0.4358], ["As", 0.1369, 0.3457, 0.3999], ["As", 0.418, 0.1206, 0.397], ["As", 0.1278, 0.8683, 0.3984], ["As", 0.3694, 0.631, 0.3931], ["As", 0.617, 0.3854, 0.3951], ["As", 0.893, 0.1301, 0.3925], ["As", 0.6211, 0.8601, 0.3985], ["As", 0.9015, 0.619, 0.3925], ["Ga", 0.015, 0.2596, 0.3512], ["In", 0.2557, 0.0044, 0.3547], ["Ga", 0.0059, 0.7544, 0.351], ["In", 0.2409, 0.4876, 0.3533], ["Ga", 0.5042, 0.2566, 0.3505], ["In", 0.7467, 0.9959, 0.353], ["Ga", 0.4959, 0.7475, 0.3516], ["In", 0.7562, 0.5083, 0.3498], ["As", 0.1151, 0.125, 0.3085], ["As", 0.385, 0.375, 0.3085], ["As", 0.1151, 0.625, 0.3085], ["As", 0.385, 0.875, 0.3085], ["As", 0.6151, 0.125, 0.3085], ["As", 0.885, 0.375, 0.3085], ["As", 0.6151, 0.625, 0.3085], ["As", 0.885, 0.875, 0.3085], ["Ga", 0.0, 0.0, 0.2645], ["In", 0.25, 0.25, 0.2645], ["Ga", 0.0, 0.5, 0.2645], ["In", 0.25, 0.75, 0.2645], ["Ga", 0.5, 0.0, 0.2645], ["In", 0.75, 0.25, 0.2645], ["Ga", 0.5, 0.5, 0.2645], ["In", 0.75, 0.75, 0.2645], ["As", 0.1151, 0.375, 0.2204], ["As", 0.385, 0.125, 0.2204], ["As", 0.1151, 0.875, 0.2204], ["As", 0.385, 0.625, 0.2204], ["As", 0.6151, 0.375, 0.2204], ["As", 0.885, 0.125, 0.2204], ["As", 0.6151, 0.875, 0.2204], ["As", 0.885, 0.625, 0.2204], ["Ga", 0.0, 0.25, 0.1763], ["In", 0.25, 0.0, 0.1763], ["Ga", 0.0, 0.75, 0.1763], ["In", 0.25, 0.5, 0.1763], ["Ga", 0.5, 0.25, 0.1763], ["In", 0.75, 0.0, 0.1763], ["Ga", 0.5, 0.75, 0.1763], ["In", 0.75, 0.5, 0.1763], ["As", 0.1151, 0.125, 0.1322], ["As", 0.385, 0.375, 0.1322], ["As", 0.1151, 0.625, 0.1322], ["As", 0.385, 0.875, 0.1322], ["As", 0.6151, 0.125, 0.1322], ["As", 0.885, 0.375, 0.1322], ["As", 0.6151, 0.625, 0.1322], ["As", 0.885, 0.875, 0.1322], ["Ga", 0.9911, 0.0093, 0.0878], ["In", 0.2475, 0.2487, 0.0839], ["Ga", 0.9983, 0.4973, 0.0874], ["In", 0.2451, 0.7528, 0.0902], ["Ga", 0.4954, 0.0057, 0.0895], ["In", 0.7447, 0.2575, 0.0866], ["Ga", 0.4883, 0.5074, 0.0888], ["In", 0.7426, 0.7575, 0.0889], ["As", 0.1078, 0.3763, 0.0396], ["As", 0.3821, 0.1132, 0.0429], ["As", 0.1067, 0.8755, 0.0476], ["As", 0.3634, 0.6241, 0.0437], ["As", 0.5984, 0.384, 0.0456], ["As", 0.8769, 0.132, 0.0414], ["As", 0.6006, 0.8798, 0.045], ["As", 0.8554, 0.6094, 0.0479], ["Ga", 0.9545, 0.2886, 0.9963], ["In", 0.2457, 0.9752, 0.9982], ["Ga", 0.001, 0.7211, 0.0181], ["In", 0.238, 0.5019, 0.9918], ["Ga", 0.5059, 0.2403, 0.0018], ["In", 0.7183, 0.0224, 0.0021], ["Ga", 0.4615, 0.7711, 0.0036], ["In", 0.67, 0.5516, 0.0016], ["O", 0.3404, 0.4, 0.6568], ["O", 0.1853, 0.7762, 0.7339], ["O", 0.9259, 0.5325, 0.9336], ["O", 0.0032, 0.3859, 0.7663], ["O", 0.0823, 0.1649, 0.6281], ["O", 0.561, 0.8198, 0.6046], ["O", 0.5182, 0.188, 0.9071], ["O", 0.0851, 0.6109, 0.9863], ["Si", 0.2635, 0.3707, 0.6192], ["O", 0.7766, 0.6899, 0.4927], ["O", 0.8626, 0.0452, 0.6722], ["Si", 0.8906, 0.3452, 0.5055], ["Al", 0.1061, 0.3332, 0.734], ["O", 0.0899, 0.2956, 0.8332], ["O", 0.8254, 0.8509, 0.7026], ["O", 0.418, 0.3089, 0.9648], ["O", 0.8665, 0.4132, 0.5456], ["Si", 0.193, 0.1358, 0.6025], ["O", 0.1765, 0.1198, 0.9796], ["Si", 0.9456, 0.0078, 0.7943], ["O", 0.6778, 0.9048, 0.8667], ["O", 0.3551, 0.8028, 0.6259], ["Si", 0.3227, 0.4406, 0.7035], ["Si", 0.4935, 0.6449, 0.7118], ["O", 0.1678, 0.3875, 0.5229], ["O", 0.0868, 0.6646, 0.9087], ["O", 0.4566, 0.7397, 0.7442], ["Si", 0.8377, 0.3933, 0.5937], ["O", 0.033, 0.9326, 0.7094], ["O", 0.4118, 0.3884, 0.8908], ["Si", 0.1428, 0.1889, 0.8077], ["O", 0.7006, 0.686, 0.8418], ["Si", 0.7221, 0.3106, 0.7188], ["O", 0.15, 0.8257, 0.657], ["Si", 0.2205, 0.5836, 0.8219], ["O", 0.2937, 0.6178, 0.7821], ["Si", 0.8999, 0.9653, 0.7098], ["Si", 0.787, 0.1146, 0.8507], ["O", 0.6779, 0.0796, 0.4662], ["O", 0.5228, 0.7142, 0.6713], ["O", 0.4949, 0.8228, 0.9108], ["O", 0.0434, 0.7708, 0.5086], ["Si", 0.803, 0.6925, 0.8082], ["Si", 0.2427, 0.4956, 0.5399], ["O", 0.785, 0.6356, 0.6951], ["O", 0.3254, 0.991, 0.9007], ["O", 0.5166, 0.4274, 0.5427], ["O", 0.7194, 0.3237, 0.5928], ["O", 0.2352, 0.0102, 0.6044], ["O", 0.014, 0.2437, 0.9496], ["Si", 0.6615, 0.1999, 0.5881], ["O", 0.5072, 0.9555, 0.7489], ["O", 0.8758, 0.0227, 0.7527], ["O", 0.1656, 0.6059, 0.5422], ["Si", 0.6623, 0.8187, 0.8301], ["O", 0.9982, 0.7131, 0.7003], ["Si", 0.0247, 0.4029, 0.8126], ["O", 0.9262, 0.3155, 0.6173], ["O", 0.4181, 0.8647, 0.5449], ["O", 0.9073, 0.4394, 0.8352], ["O", 0.752, 0.12, 0.8965], ["O", 0.0075, 0.8826, 0.7934], ["O", 0.6895, 0.352, 0.8278], ["O", 0.5286, 0.2261, 0.5773], ["O", 0.6265, 0.161, 0.9786], ["Si", 0.2487, 0.7477, 0.7741], ["O", 0.5683, 0.2464, 0.4999], ["O", 0.1934, 0.4432, 0.716], ["O", 0.2808, 0.7776, 0.8984], ["O", 0.1198, 0.8657, 0.9426], ["O", 0.7604, 0.8213, 0.7944], ["O", 0.6283, 0.8262, 0.5296], ["O", 0.6872, 0.118, 0.625], ["Si", 0.4615, 0.848, 0.7733], ["O", 0.8494, 0.8681, 0.5325], ["O", 0.1453, 0.154, 0.5531], ["O", 0.5877, 0.3154, 0.7087], ["O", 0.2942, 0.5327, 0.9371], ["O", 0.1271, 0.5772, 0.4594], ["Si", 0.9497, 0.8681, 0.5002], ["O", 0.1162, 0.0834, 0.9043], ["Si", 0.816, 0.4475, 0.9385], ["Al", 0.971, 0.8945, 0.9434], ["O", 0.548, 0.5595, 0.4797], ["Si", 0.8709, 0.7336, 0.6837], ["Si", 0.3712, 0.8686, 0.9174], ["O", 0.7734, 0.4351, 0.7215], ["O", 0.0748, 0.8447, 0.8676], ["O", 0.1483, 0.8098, 0.575], ["O", 0.2948, 0.4547, 0.582], ["Si", 0.5224, 0.0206, 0.7066], ["O", 0.7393, 0.2458, 0.7607], ["O", 0.9426, 0.7509, 0.965], ["Si", 0.6816, 0.169, 0.5024], ["O", 0.2473, 0.9575, 0.5066], ["O", 0.1731, 0.1759, 0.4827], ["O", 0.3459, 0.5289, 0.5099], ["Si", 0.0321, 0.789, 0.8264], ["O", 0.8979, 0.8685, 0.4542], ["Si", 0.8599, 0.6491, 0.5988], ["O", 0.8635, 0.2274, 0.843], ["Si", 0.3756, 0.5199, 0.8983], ["O", 0.1288, 0.3833, 0.6267], ["O", 0.8329, 0.5193, 0.6121], ["O", 0.6689, 0.9713, 0.943], ["Si", 0.095, 0.8122, 0.6992], ["O", 0.3288, 0.8512, 0.7881], ["Si", 0.7304, 0.8781, 0.9114], ["O", 0.7021, 0.5203, 0.9443], ["Si", 0.07, 0.1191, 0.9489], ["Si", 0.6532, 0.2444, 0.7989], ["Al", 0.6337, 0.1184, 0.9263], ["O", 0.4849, 0.9384, 0.67], ["O", 0.7938, 0.6005, 0.7732], ["O", 0.1544, 0.7224, 0.8133], ["O", 0.2844, 0.2381, 0.6057], ["Al", 0.2253, 0.8635, 0.6156], ["O", 0.2971, 0.209, 0.9075], ["O", 0.9929, 0.258, 0.5135], ["O", 0.756, 0.6902, 0.5708], ["O", 0.5257, 0.2468, 0.7804], ["O", 0.8631, 0.012, 0.8328], ["O", 0.6004, 0.5775, 0.7307], ["O", 0.1108, 0.5102, 0.8192], ["O", 0.8367, 0.3776, 0.9802], ["Al", 0.5689, 0.693, 0.9236], ["O", 0.3887, 0.5609, 0.7054], ["O", 0.8643, 0.8968, 0.9096], ["O", 0.873, 0.7352, 0.6354], ["O", 0.9306, 0.6979, 0.8273], ["O", 0.1837, 0.236, 0.7649], ["O", 0.4998, 0.6534, 0.5511], ["Si", 0.4887, 0.2938, 0.5373], ["Si", 0.2437, 0.1001, 0.8859], ["Si", 0.0064, 0.6338, 0.946], ["O", 0.6541, 0.0558, 0.6995], ["Si", 0.4152, 0.2734, 0.9172], ["O", 0.7039, 0.7511, 0.9244], ["O", 0.7774, 0.2422, 0.682], ["Si", 0.5245, 0.7888, 0.5595], ["O", 0.5364, 0.8299, 0.8127], ["O", 0.0146, 0.9935, 0.4943], ["Si", 0.147, 0.7884, 0.9042], ["O", 0.452, 0.1384, 0.7122], ["O", 0.7091, 0.1334, 0.5477], ["O", 0.4459, 0.0051, 0.4825], ["O", 0.7847, 0.2608, 0.4907], ["O", 0.6726, 0.1273, 0.823], ["O", 0.3828, 0.3473, 0.7318], ["O", 0.0438, 0.0979, 0.7985], ["Si", 0.1281, 0.2602, 0.5192], ["Si", 0.7516, 0.7666, 0.5312], ["O", 0.2328, 0.1215, 0.8379], ["O", 0.3598, 0.7915, 0.473], ["O", 0.0324, 0.286, 0.6912], ["O", 0.4877, 0.5941, 0.8995], ["O", 0.3638, 0.2638, 0.5202], ["Al", 0.1426, 0.0479, 0.513], ["Si", 0.3691, 0.9001, 0.5018], ["Si", 0.0844, 0.7121, 0.5522], ["Si", 0.7447, 0.1142, 0.6695], ["Si", 0.7364, 0.5621, 0.7313], ["Si", 0.4777, 0.8199, 0.6442], ["O", 0.9761, 0.0266, 0.9653], ["O", 0.9738, 0.6557, 0.5721], ["O", 0.3629, 0.865, 0.969], ["O", 0.5511, 0.6704, 0.9772], ["Si", 0.8123, 0.3522, 0.8515], ["O", 0.2973, 0.561, 0.8593], ["Si", 0.4801, 0.5468, 0.5218], ["O", 0.798, 0.3732, 0.8988], ["Si", 0.0386, 0.289, 0.6444], ["Si", 0.4841, 0.2591, 0.7339], ["O", 0.9066, 0.4125, 0.4631]]}, "definitions": "The barrier for holes is the channel's valence edge less the insulator's, and that for electrons is the insulator's conduction edge less the channel's. By our own rule, the glass's valence edge passes over one filled level for every 20 anions, which in oxides usually puts it 0.2 to 0.7 eV under the highest, and with nitrogen can put it further. Its conduction edge passes over up to as many empty levels that are spread over fewer than ten atoms.", "run_times": ["r²SCAN and HSE06 on the channel's crystal in our DFT code (8 atoms): 279 s on 16 vCPUs (AMD EPYC).", "melt, quench and vibrations of the glass with PET-MAD, 6 runs (118 atoms): 2,426 to 2,746 s each on 4 vCPUs (AMD EPYC).", "r²SCAN relaxation of the glass in our DFT code, 6 runs (118 atoms): 82 to 181 s each on 16 vCPUs (AMD EPYC, Intel Xeon).", "levels of the glass in our DFT code, once with HSE06 and twice with dielectric-dependent PBE0, 6 runs (118 atoms): 219 to 574 s each on 16 vCPUs (AMD EPYC, Intel Xeon).", "melt and quench of the insulator on the channel with PET-MAD, 10 runs (262 atoms): 736 to 3,142 s each on 16 vCPUs (AMD EPYC, Intel Xeon).", "r²SCAN relaxation of the stack in our DFT code, 10 runs (262 atoms): 263 to 1,569 s each on 16 vCPUs (AMD EPYC, Intel Xeon)."]}